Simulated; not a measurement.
{"series": "The size of Zn on a site of Ni in metals", "what_changes": "the host", "about": "These values are gathered from the members' own records, and the series may have further members that aren't given here. A pair of members is compared in the methods that have both. The methods disagree on it if two put it in opposite orders, each by more than any stated margin, and it's otherwise too close to tell if one is within that margin. Signs are counted likewise. A percentage is null where the mean size is within the margin. Agreement between methods doesn't show that they're right.", "quantities": [{"quantity": "the relaxation volume, in Å³", "methods_and_checks": ["Plane-wave PAW DFT, from supercells' stresses, with each method on its own lattice. On about 4×4×4 k-points the main method (PBEsol, or RPBE in Fe, Co and Ni) missed 63 measured volumes of solutes and vacancies in elemental metals by just over 25% of their mean size on average, with every clear sign right, which narrowly fails a mark that was set beforehand. It was worst in iron and for both vacancies that were checked, whose contractions came out about twice the measured ones. No compound was checked. The series' departures from straight lines depend on the k-mesh, and are unsure."], "members": [{"member": "B2 NiAl", "PBEsol": 4.7, "r²SCAN": 4.7, "RPBE": 5.2}, {"member": "fluorite-type NiSi2", "PBEsol": 10.7, "r²SCAN": 11.4, "RPBE": 12.1}, {"member": "orthorhombic NiSi", "PBEsol": 5.2, "r²SCAN": 5.6, "RPBE": 6.1}], "agreement": {"margin": 0.7, "all methods": {"on_each_member's_sign": {"agree": 3, "disagree": 0}, "on_each_pair's_order": {"agree": 2, "disagree": 0, "too_close_to_tell": 1}}, "r²SCAN against PBEsol": {"on_each_member's_sign": {"agree": 3, "disagree": 0}, "on_each_pair's_order": {"agree": 2, "disagree": 0, "too_close_to_tell": 1}, "mean_difference": 0.367, "mean_absolute_difference_as_percent_of_the_mean_size": 5.3, "mean_absolute_difference_in_changes_between_members_as_percent_of_their_mean_size": 11.7}, "RPBE against PBEsol": {"on_each_member's_sign": {"agree": 3, "disagree": 0}, "on_each_pair's_order": {"agree": 2, "disagree": 0, "too_close_to_tell": 1}, "mean_difference": 0.933, "mean_absolute_difference_as_percent_of_the_mean_size": 13.6, "mean_absolute_difference_in_changes_between_members_as_percent_of_their_mean_size": 15.0}}}]}